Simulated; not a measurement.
{"formula": "NaBa4Sb3O12", "space_group": "Im-3m", "property": "point defect", "of": {"defect": "Mg on Na's site"}, "method": {"name": "r²SCAN supercell at one k-point, searched from several starting structures in PBEsol, corrected for its size, and set against HSE06's band edges", "program": "VASP 6.6.1, with our DFT code for the band edges and the permittivity, and pydefect 0.10.1 for the correction"}, "notes": ["Charges from +1 to −1 were calculated, in a supercell of 80 atoms whose images lie 11.7 Å apart. There, at one mean-value k-point, away from Γ, VASP relaxed nine defect structures with PBEsol, and then, with r²SCAN, the best at each charge that the defect held. A relaxation stops, often at its first step in the second functional, once it is predicted to gain under 4 meV more in the first or 8 meV in the second, and that gain is counted. One that runs out of steps may have up to 50 meV left. The size correction (after Kumagai and Oba) uses a static permittivity of 23.", "The remaining notes are on the crystal's structure and ground state.", "The gap in r²SCAN is typically 20 to 30% too narrow, by our tests."], "caution": "Some of these results are doubtful; see the notes after them.", "values": {"host_band_gap_eV": 3.58, "stable_charges": [1, 0], "further_charges_may_be_stable": true, "transition_levels": [{"charges": "+1/0", "above_valence_band_eV": 3.57, "below_conduction_band_eV": 0.01, "kind": "shallow donor"}], "formation_energy_with_fermi_level_at_valence_band_top_eV": {"+1": -2.67, "0": 0.91}, "formation_energy_with_fermi_level_in_mid_gap_eV": -0.88, "growth_for_these_energies": {"favours_the_defect": "most", "chemical_potentials_from_elements_at_0_K_eV": {"Mg": -4.73, "Na": -2.79}, "in_equilibrium_with": ["solid BaSb₂O₆ from the Materials Project", "solid Ba₄Sb₂O₉ (structure by analogy)", "solid Ba₂Sb₂O₅ from the Materials Project", "solid Ba₃MgSb₂O₉ from the Materials Project"]}}, "structure": {"cell": {"a": 8.3}, "sites": [["Na", "2a", 0, 0, 0], ["Ba", "8c", 0.25, 0.25, 0.25], ["Sb", "6b", 0, 0.5, 0.5], ["O", "12d", 0.25, 0, 0.5], ["O", "12e", 0.2724, 0, 0]], "relaxed_in": "r²SCAN", "starting_structure": "a measured one from the Crystallography Open Database"}, "ground_state": {"method": "r²SCAN", "program": "our DFT code", "energy_above_hull_meV_per_atom": 0, "magnetic_order": "none"}, "notes_on_the_results": {"notes": ["Aligned by the mean electrostatic potential, HSE06's valence-band top lies 0.83 eV below r²SCAN's, and its conduction-band bottom 0.29 eV above r²SCAN's, whose gap is 2.46 eV with the supercell's settings. These values leave out spin–orbit coupling, which hardly changes the ground state's gap. Unless it is said below, a deep level stays put while those edges move, so its depth changes by that edge's shift.", "The level (+1/0) is shallow: no deeper state of its electron was found by a search that began in PBEsol, and a hydrogen-like model with a calculated band mass of 0.37 free-electron masses binds it by under 0.01 eV.", "At a charge of +1, it has 6 O at 2.15 to 2.19 Å, where Na had 6 O at 2.26 Å.", "At a charge of −1 the extra electrons spread widely from each of the search's usual starting structures that settled in PBEsol, whose conduction band lies too low. So three distorted starting structures were relaxed again at a k-point where that band lies 0.58 eV higher. None gave a settled structure with those electrons localised in the gap. A DX centre isn't ruled out.", "O₂ is taken as no richer than at 1000 K and 1 bar, and all else is at 0 K. With the Fermi level less than 2.67 eV above the valence-band top its energy is below zero, so it would form until it had pushed the Fermi level back.", "Only the nearest neighbours are listed, so longer bonds may be left out. HSE06 often makes so wide a gap too narrow, by a few tenths of an eV or, in the widest, by over 2 eV, so levels may lie further from one edge or both than is given, and one just inside the true gap may be missed. The edges' error also passes into the formation energies of charged states, and of those with a shallow or localised carrier."], "on_the_method": {"known_error": "Twenty donors' levels were 0.15 eV from measured ones on average, but the seven deeper than 0.1 eV were 0.4 off and the worst 1.4; formation energies were 0.5 eV off for Schottky and Frenkel pairs, nearly all in halides, and a like calculation of neutral oxygen vacancies was 0.8 eV off."}}, "run_times": {"this_property": ["Our DFT code, r²SCAN single point (20 atoms, 32 k-points): 13 s on 4 vCPUs (Intel Xeon).", "Our DFT code, HSE06 single point (20 atoms, 32 k-points): 36 s on 16 vCPUs (Intel Xeon).", "Our DFT code, r²SCAN single point with band energies (20 atoms, 4×4×4 k-mesh, bands at 4 k-points): 13 s on 4 vCPUs (Intel Xeon).", "Our DFT code, r²SCAN DFPT Γ-point phonons, permittivity and Born charges with their ground state (20 atoms, 4×4×4 k-mesh, further k-points of its own for the field's response): 60 s on 16 vCPUs (Intel Xeon).", "pydefect, finite-size charge corrections, 9 runs: 2 to 3 s each on 4 vCPUs, summing to 22 s.", "Its runs, timed or not, include those on the perfect crystal, and any on an element, but not those behind its hull of competing phases."]}}